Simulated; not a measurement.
{"formula": "AgCrZrS4", "space_group": "Cm", "property": "effective masses", "method": {"name": "r²SCAN without spin–orbit coupling or phonons, as the bare bands' conductivity masses, averaged over each edge's carriers at 300 K", "program": "The DFT code and BoltzTraP2 26.3.1", "known_error": "We have no test on magnets, whose masses depend strongly on the functional."}, "notes": ["A carrier's mass is the harmonic mean over directions.", "The distance to the next band is the least at one k-point, among the states within 0.1 eV of the edge.", "The moments are held in their order, which a real crystal may have lost at 300 K. Another order, even of nearly the same energy, can halve or double a heavy mass.", "The remaining notes are on the crystal's structure and ground state.", "r²SCAN can choose the wrong magnetic order, or give one to a crystal that really has none."], "caution": "The crystal's structure or ground state is in some doubt; see the notes after the results.", "values": {"electron_mass_mₑ": 0.8, "electron_masses_by_direction_mₑ": {"along b": 0.31, "at 13° from the normal to the bc plane": 3.0, "at 13° from c": 7.4}, "electron_density_of_states_mass_mₑ": 2.4, "effective_density_of_conduction_states_at_300_K_per_cm3": 9.1e+19, "distance_to_the_next_conduction_band_of_its_spin_eV": 0.01, "hole_mass_mₑ": 0.72, "hole_masses_by_direction_mₑ": {"at 13° from the normal to the ab plane": 0.35, "along b": 1.3, "at 13° from a": 1.9}, "hole_density_of_states_mass_mₑ": 0.96, "effective_density_of_valence_states_at_300_K_per_cm3": 2.4e+19, "distance_to_the_next_valence_band_of_its_spin_eV": 0.06}, "structure": {"cell": {"a": 14.326, "b": 3.622, "c": 6.151, "beta": 116.84}, "sites": [["Ag", "2a", 0, 0, 0], ["Cr", "2a", 0.2551, 0, 0.2887], ["Zr", "2a", 0.7476, 0, 0.7628], ["S", "2a", 0.1347, 0, 0.4777], ["S", "2a", 0.3605, 0, 0.0692], ["S", "2a", 0.6476, 0, 0.0212], ["S", "2a", 0.8624, 0, 0.5465]], "relaxed_in": "r²SCAN", "starting_structure": "a calculated one from the Materials Project"}, "ground_state": {"method": "r²SCAN", "program": "dft", "energy_above_hull_meV_per_atom": 32, "magnetic_order": "antiferromagnetic"}, "notes_on_the_results": {"notes": ["The magnetic cell is twice as large as the crystal's primitive cell. That folds the bands, so the next band can be the same one, brought from another wavevector.", "The remaining notes are on the crystal's structure and ground state.", "Another structure of this formula, one from the Materials Project in space group Imma, lies 26 meV per atom below the crystal.", "Without a U, the gap in r²SCAN of a compound with moments on an open d shell can be several times too narrow."]}, "run_times": {"this_property": ["r²SCAN single point with band energies, 7 runs (14 atoms, 180 k-points, spin-polarised): from 15 s (bands at 1 k-point) to 77 s (bands at 285 k-points) on 16 vCPUs (AMD EPYC), summing to 5.0 min.", "BoltzTraP2, band interpolation and Boltzmann transport (14 atoms, 10 bands, 614 irreducible k-points): 37 s on 4 vCPUs (AMD EPYC).", "Together these used 83 vCPU-minutes."]}}